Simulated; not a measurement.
{"formula": "AlGeTe3", "space_group": "P-31m", "property": "Seebeck coefficient against doping and temperature", "of": {"carriers": "electrons"}, "method": {"name": "Boltzmann equation at a constant relaxation time, on r²SCAN's bands with spin–orbit coupling and without rVV10", "program": "The DFT code and BoltzTraP2 26.3.1", "known_error": "In our only tests with gaps over 1 eV in r²SCAN, on three oxides and TiCoSb, whose gaps reach 2.2 eV, it fell short of all 14 measured coefficients, typically by a third."}, "notes": ["BoltzTraP2 interpolated the bands from 328 k-points that symmetry leaves distinct, and misses further points near the edges by about 3 meV.", "Each mass is that of one parabolic band with as many electrons and the same conductivity or Seebeck coefficient. Those are of the electrons alone, and count the undoped crystal's own among them.", "The values without an axis are for grains of all orientations side by side.", "While one sign of carrier conducts, the coefficient depends on how the relaxation time changes with energy, and not on its length. The second set of values has scattering in proportion to the density of states, which in doped crystals missed measurements by more, nearly always falling short, and sometimes had the wrong sign.", "The highest power factor is sought among the dopings of 10¹⁷ to 10²¹ per cm³ that give the coefficient the carriers' own sign, and leave the Fermi level within 0.5 eV of the gap.", "Doping only moves the Fermi level in the static crystal's bands, which is crude at 10²¹ per cm³. Phonon drag and polarons are left out, and whether the crystal can be so doped or so heated isn't calculated.", "The remaining notes are on the crystal's structure and ground state.", "The gap in r²SCAN+rVV10 is typically 20 to 30% too narrow, by our tests.", "With spin–orbit coupling a gap in r²SCAN+rVV10 is usually too narrow, so it needn't be nearer the real one than the gap without."], "caution": "Some of these results are doubtful; see the notes after them.", "structure": {"cell": {"a": 6.935, "c": 7.166}, "sites": [["Al", "2c", "1/3", "2/3", 0], ["Ge", "2e", 0, 0, 0.1662], ["Te", "6k", 0.3623, 0, 0.2469]], "relaxed_in": "r²SCAN+rVV10", "starting_structure": "a calculated one, made by putting other elements into a structure from the Materials Project or the Crystallography Open Database and relaxing it with the learned potential PET-OMat"}, "values": {"net_doping_per_cm3": [1e+18, 1e+19, 1e+20, 1e+21], "seebeck_coefficient_microvolt_per_K": {"300 K": [-513, -322, -175, -64], "600 K": [-658, -461, -274, -111], "900 K": [-698, -521, -326, -145]}, "seebeck_coefficient_with_scattering_by_density_of_states_microvolt_per_K": {"300 K": [-392, -204, -54, -45], "600 K": [-532, -336, -159, -71], "900 K": [-581, -420, -232, -94]}, "seebeck_coefficient_by_axis_microvolt_per_K": {"a": {"300 K": [-518, -327, -178, -65], "600 K": [-663, -466, -277, -113], "900 K": [-701, -525, -330, -148]}, "c": {"300 K": [-495, -306, -162, -57], "600 K": [-641, -444, -258, -102], "900 K": [-683, -505, -311, -132]}}, "conductivity_over_relaxation_time_1e18_per_ohm_m_s": {"300 K": [0.067, 0.66, 6.1, 44], "600 K": [0.053, 0.53, 5.1, 42], "900 K": [0.047, 0.45, 4.4, 39]}, "conductivity_over_relaxation_time_by_axis_1e18_per_ohm_m_s": {"a": {"300 K": [0.078, 0.77, 7.2, 55], "600 K": [0.064, 0.63, 6.1, 52], "900 K": [0.057, 0.55, 5.5, 49]}, "c": {"300 K": [0.046, 0.45, 3.8, 23], "600 K": [0.032, 0.31, 2.9, 22], "900 K": [0.026, 0.25, 2.4, 20]}}, "undoped_seebeck_coefficient_microvolt_per_K": {"600 K": -75, "900 K": -161}, "undoped_seebeck_coefficient_with_scattering_by_density_of_states_microvolt_per_K": {"600 K": 363, "900 K": 102}, "undoped_seebeck_coefficient_by_axis_microvolt_per_K": {"a": {"600 K": -2, "900 K": -162}, "c": {"600 K": -511, "900 K": -155}}, "undoped_conductivity_over_relaxation_time_1e18_per_ohm_m_s": {"600 K": 0.00011, "900 K": 0.01}, "undoped_conductivity_over_relaxation_time_by_axis_1e18_per_ohm_m_s": {"a": {"600 K": 0.00014, "900 K": 0.012}, "c": {"600 K": 4.6e-05, "900 K": 0.0054}}, "undoped_carriers_of_each_sign_per_cm3": {"600 K": 1100000000000000.0, "900 K": 1.3e+17}, "fermi_level_above_the_conduction_band_bottom_eV": {"300 K": [-0.07, -0.01, 0.07, 0.2], "600 K": [-0.23, -0.11, 0.01, 0.19], "900 K": [-0.42, -0.25, -0.06, 0.16]}, "conductivity_mass_in_electron_masses": {"300 K": [0.42, 0.42, 0.47, 0.64], "600 K": [0.53, 0.54, 0.56, 0.67], "900 K": [0.62, 0.62, 0.63, 0.72]}, "seebeck_mass_in_electron_masses": {"300 K": [1.2, 1.2, 1.7, 2.2], "600 K": [1.8, 1.8, 1.9, 2.0], "900 K": [1.9, 1.9, 1.9, 1.9]}, "highest_power_factor_over_relaxation_time_1e10_W_per_m_K2_s": {"300 K": 24, "600 K": 57, "900 K": 84}, "doping_at_that_power_factor_per_cm3": {"300 K": 3e+20, "600 K": 5e+20, "900 K": 8e+20}, "seebeck_coefficient_at_that_power_factor_microvolt_per_K": {"300 K": -116, "600 K": -152, "900 K": -165}, "gap_of_these_bands_eV": 1.16}, "ground_state": {"method": "r²SCAN+rVV10", "program": "dft", "energy_above_hull_meV_per_atom": 0, "magnetic_order": "none"}, "notes_on_the_results": {"notes": ["The undoped crystal's own electrons and holes change the coefficient by 10 μV/K or more up to 10¹⁸ per cm³ at 900 K, and the second set's often at heavier doping and lower temperature too. Those values hang on the gap, and on giving electrons and holes the same relaxation time. r²SCAN usually makes a gap too narrow. HSE06 gives these bands a gap of 1.39 eV.", "The bands have a gap of 1.16 eV, against a gap of 1.39 eV without spin–orbit coupling.", "Within 0.3 eV of their bottom, the conduction bands have minima at Γ (one valley), at a point near k = (0.33, 0.33, 0.18) (2 valleys, 0.02 eV higher), at Γ (one valley, 0.09 eV higher), at a point near k = (0.67, −0.33, 0.32) (2 valleys, 0.09 eV higher) and further off at other points. Here k is in the reciprocal axes of the conventional cell. Valleys with a barrier of under 15 meV between them count as one.", "The undoped values hang on the gap, and the coefficient above all on the assumption that electrons and holes have the same relaxation time. At 600 and 900 K the two sets disagree even in its sign, so the bands alone don't settle it. At 600 K they hold only for a perfect crystal, since a real one's defects can outnumber so few carriers. At 600 K the coefficient can be tens of μV/K off, since the sums count no state over 18 kT from the Fermi level. At 300 K the gap is too wide for the sums to give them."]}, "run_times": {"this_property": ["r²SCAN single point, 2 runs (10 atoms): 7 s (4×4×4 k-mesh) and 8 s (150 k-points) on 4 vCPUs (AMD EPYC).", "r²SCAN single point with band energies, 4 runs (10 atoms, 4×4×4 k-mesh): from 7 s (bands at 35 k-points) to 35 s (bands at 60 k-points) on 4 vCPUs, summing to 67 s.", "r²SCAN+SOC single point with band energies, 4 runs (10 atoms, 4×4×4 k-mesh): from 10 s (bands at 3 k-points) to 62 s (bands at 204 k-points) on 16 vCPUs (AMD EPYC), summing to 2.1 min.", "BoltzTraP2, band interpolation and Boltzmann transport (10 atoms, 10 bands, 328 irreducible k-points): 9 s on 4 vCPUs (Intel Xeon).", "BoltzTraP2, band interpolation and search for valleys (10 atoms, 10 bands, 328 irreducible k-points): 10 s on 4 vCPUs (Intel Xeon).", "Together these used 40 vCPU-minutes."]}}